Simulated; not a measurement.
{"material": "amorphous Hf₅₈Zr₃₄Ti₈ oxide", "family": "amorphous high-κ oxides", "design": {"base": "Hf", "second": "Zr", "second_percent": 34, "third": "Ti", "third_percent": 8, "fourth": null, "fourth_percent": 0, "nitrogen": 0}, "nominal_atomic_percent": {"Hf": 19.33, "O": 66.67, "Ti": 2.67, "Zr": 11.33}, "method": "One cell of this glass, which learned potentials quenched from the melt and DFT then relaxed. One cell's values scatter about the glass's. Springs kept the hot anions from pairing. So fast a quench leaves more disorder than a real glass has, and the composition may really crystallise or unmix. VASP then calculated the cells in r²SCAN+rVV10 at one k-point, without spin. A cell counts as relaxed if no force is over 0.15 eV/Å. A learned potential proposes how the ions follow a strain or a field, and directions in which it slides are pinned. That can leave one cell's modulus a fifth too high. The moduli are Voigt's averages, an upper bound. Neighbours are counted within 1.32 times the cation's usual distance to its three nearest anions, and their means are over the cations. The mean bond length averages each kind of bond's median. The formation energy is from the elements' crystals and molecules, whose runs had their own cutoff and k-meshes, with no correction. The electrons' responses are plain r²SCAN's. The spectrum is of independent electrons on a finer mesh, with the empty bands raised by HSE06's shift. Tauc's line is fitted where α is 30,000 to 200,000 per cm, and no gap is given where it ends well below the cells' lowest transitions. The index is at 633 nm, from ε∞ in a finite field, with that spectrum's dispersion.", "check_against_measurements": {"summary": "Against measurements on dense films and bulk glasses of oxides and oxynitrides, this method's mean error, and its root-mean-square error in a change, were: density 1% low and 5% (45 cases); Young's modulus 18% low and 21% (29 cases); index 1% high and 3% (34 cases); dielectric constant κ 3% low and 37% (76 cases); Tauc gap 13% low and 23% (31 cases, and 1 with no value). Over amorphous materials of all sorts, they were 1% high and 2% for 50 bond lengths, and 1% high and 13% for 53 coordination numbers. No formation energy or thermal conductivity was compared.", "properties": {"density": {"bar": "met", "least_change_taken_as_resolved": "12%"}, "Young's modulus": {"bar": "missed, with an error in a change of 21% (23% among films), against a bar of 11% and 64% for predicting no change", "least_change_taken_as_resolved": "26%"}, "refractive index": {"bar": "missed, with an error in a change of 4.1% among films, against a bar of 3.5% and 19% for predicting no change", "least_change_taken_as_resolved": "7%"}, "dielectric constant κ": {"bar": "missed, with an error in a change of 37% (45% among films), against a bar of 15% and 90% for predicting no change", "least_change_taken_as_resolved": "57%"}, "Tauc gap": {"bar": "missed, with an error in a change of 23%, against a bar of 9% and 39% for predicting no change", "least_change_taken_as_resolved": "26%"}, "mean bond length": {"bar": "missed, with an error in a change of 2.7% among films, against a bar of 2% and 22% for predicting no change", "least_change_taken_as_resolved": "4%"}, "mean coordination number": {"bar": "missed, with an error in a change of 13% (15% among films), against a bar of 10% and 69% for predicting no change", "least_change_taken_as_resolved": "17%"}}}, "known_limit": "In the comparison with measurements, five of nine films with much La or Zr had a calculated κ of 1.6 to 1.8 times the measured one, though two of LaLuO₃ had a third too little. So a rise in κ that comes from adding either may not be real.", "atoms_in_the_cell": {"Hf": 19, "O": 66, "Ti": 3, "Zr": 11}, "density_g_per_cm3": 7.525, "youngs_modulus_gpa": 137.034, "mean_coordination": 6.242, "mean_bond_length_angstrom": 2.085, "formation_energy_ev_per_atom": -3.658, "bulk_modulus_gpa": 136.411, "shear_modulus_gpa": 51.417, "failures": [], "structure_from_the_learned_potential": {"cubic_cell_side_angstrom": 10.746, "positions_angstrom": {"Hf": [[5.282, 9.595, 2.955], [8.004, 9.719, 0.492], [0.1, 8.372, 1.461], [5.239, 5.842, 2.784], [10.517, 1.308, 0.45], [3.996, 2.414, 7.207], [9.278, 5.936, 3.274], [3.664, 3.736, 0.938], [7.558, 3.792, 1.396], [8.971, 9.388, 7.314], [0.601, 1.799, 4.355], [9.977, 2.489, 7.337], [3.237, 8.323, 0.644], [1.313, 0.36, 8.518], [3.837, 7.271, 5.78], [10.639, 4.99, 0.106], [1.179, 7.84, 8.466], [5.471, 1.876, 4.369], [7.512, 1.192, 8.897]], "O": [[5.126, 3.974, 4.012], [10.742, 7.179, 6.938], [2.461, 3.752, 7.528], [8.423, 7.662, 8.319], [4.597, 8.997, 4.785], [7.186, 5.403, 3.17], [6.474, 0.189, 10.526], [6.644, 10.706, 4.328], [9.473, 8.015, 3.099], [9.816, 10.186, 1.533], [10.67, 9.513, 8.497], [0.18, 5.898, 4.327], [9.281, 8.114, 0.087], [7.757, 8.895, 5.667], [0.868, 1.074, 6.559], [5.143, 8.066, 7.193], [4.153, 10.06, 1.204], [8.502, 5.659, 1.004], [2.678, 6.632, 7.507], [9.176, 3.804, 2.988], [10.133, 9.578, 5.497], [1.393, 8.226, 10.496], [8.91, 0.518, 10.217], [6.437, 5.915, 9.719], [8.119, 2.993, 8.017], [10.525, 4.482, 7.097], [3.631, 2.441, 5.205], [1.373, 3.605, 4.688], [0.894, 5.97, 9.314], [1.896, 9.14, 2.067], [7.033, 2.267, 2.693], [7.206, 9.381, 2.307], [7.182, 2.985, 10.377], [7.158, 2.871, 5.217], [5.423, 6.467, 4.782], [5.592, 4.466, 1.297], [1.889, 0.23, 4.151], [9.16, 5.401, 9.359], [9.779, 2.634, 5.352], [3.351, 5.148, 2.475], [7.096, 5.456, 7.336], [4.401, 0.637, 3.189], [0.707, 1.568, 2.273], [2.08, 7.854, 5.043], [6.995, 10.058, 7.984], [4.104, 9.197, 9.678], [6.792, 8.248, 10.44], [2.162, 9.394, 7.384], [2.937, 2.688, 2.619], [8.959, 0.672, 7.443], [1.886, 4.206, 0.05], [5.566, 1.856, 8.658], [1.524, 0.388, 10.701], [0.176, 1.931, 9.084], [8.515, 5.743, 5.278], [3.11, 5.419, 5.217], [3.208, 0.97, 8.474], [3.795, 1.754, 0.564], [4.346, 4.021, 9.656], [9.806, 3.208, 0.552], [5.28, 3.933, 6.974], [5.218, 0.917, 6.219], [9.38, 0.832, 3.771], [4.679, 7.706, 2.129], [3.801, 6.712, 10.128], [0.132, 6.288, 1.61]], "Ti": [[3.132, 3.903, 4.041], [8.452, 2.456, 3.967], [8.126, 6.739, 10.191]], "Zr": [[6.613, 4.9, 5.426], [8.616, 9.707, 3.94], [6.351, 4.07, 8.784], [9.075, 5.951, 7.303], [2.593, 0.635, 2.044], [5.966, 9.802, 6.19], [1.169, 5.484, 5.882], [2.716, 5.046, 8.986], [5.367, 7.636, 9.161], [4.566, 0.473, 10.024], [1.372, 9.61, 5.529]]}}, "structure_relaxed_by_dft": {"cubic_cell_side_angstrom": 10.727, "positions_angstrom": {"Hf": [[5.273, 9.573, 2.94], [7.999, 9.701, 0.488], [0.108, 8.35, 1.466], [5.24, 5.812, 2.765], [10.498, 1.306, 0.449], [3.98, 2.408, 7.193], [9.26, 5.924, 3.27], [3.655, 3.722, 0.93], [7.571, 3.772, 1.386], [8.964, 9.372, 7.301], [0.593, 1.808, 4.333], [9.98, 2.493, 7.326], [3.243, 8.293, 0.644], [1.31, 0.363, 8.521], [3.836, 7.263, 5.755], [10.607, 4.973, 0.104], [1.177, 7.826, 8.462], [5.452, 1.872, 4.355], [7.507, 1.202, 8.883]], "O": [[5.112, 3.968, 3.997], [10.699, 7.181, 6.942], [2.441, 3.752, 7.497], [8.387, 7.65, 8.318], [4.575, 8.982, 4.767], [7.185, 5.38, 3.142], [6.474, 0.191, 10.504], [6.63, 10.695, 4.323], [9.451, 7.996, 3.094], [9.805, 10.168, 1.545], [10.65, 9.497, 8.49], [0.179, 5.892, 4.316], [9.272, 8.095, 0.1], [7.755, 8.883, 5.653], [0.873, 1.088, 6.56], [5.135, 8.048, 7.166], [4.149, 10.036, 1.194], [8.512, 5.638, 1.005], [2.665, 6.621, 7.49], [9.176, 3.79, 2.983], [10.133, 9.583, 5.491], [1.391, 8.216, 10.482], [8.911, 0.502, 10.189], [6.42, 5.901, 9.721], [8.116, 3.001, 7.994], [10.5, 4.483, 7.079], [3.617, 2.443, 5.196], [1.369, 3.608, 4.683], [0.873, 5.961, 9.299], [1.904, 9.116, 2.075], [7.023, 2.261, 2.689], [7.197, 9.37, 2.303], [7.175, 2.96, 10.346], [7.133, 2.857, 5.218], [5.423, 6.46, 4.754], [5.587, 4.427, 1.289], [1.882, 0.238, 4.135], [9.126, 5.382, 9.345], [9.76, 2.64, 5.345], [3.345, 5.142, 2.449], [7.062, 5.466, 7.329], [4.388, 0.626, 3.187], [0.713, 1.58, 2.257], [2.051, 7.831, 5.071], [6.984, 10.031, 7.974], [4.116, 9.172, 9.656], [6.781, 8.23, 10.442], [2.169, 9.389, 7.401], [2.938, 2.681, 2.618], [8.95, 0.675, 7.432], [1.867, 4.185, 0.048], [5.562, 1.855, 8.627], [1.518, 0.363, 10.678], [0.18, 1.948, 9.091], [8.492, 5.727, 5.268], [3.113, 5.419, 5.196], [3.201, 0.974, 8.47], [3.781, 1.743, 0.563], [4.325, 4.002, 9.628], [9.744, 3.195, 0.555], [5.265, 3.928, 6.953], [5.185, 0.907, 6.203], [9.375, 0.843, 3.763], [4.679, 7.691, 2.123], [3.787, 6.7, 10.097], [0.144, 6.27, 1.605]], "Ti": [[3.112, 3.905, 4.027], [8.435, 2.46, 3.972], [8.109, 6.732, 10.18]], "Zr": [[6.585, 4.883, 5.421], [8.611, 9.699, 3.927], [6.345, 4.059, 8.77], [9.044, 5.938, 7.287], [2.588, 0.624, 2.04], [5.96, 9.784, 6.18], [1.171, 5.503, 5.875], [2.694, 5.033, 8.971], [5.378, 7.626, 9.133], [4.563, 0.469, 10.005], [1.388, 9.617, 5.535]]}}, "run_times": ["melt and quench on the learned potential PET-MAD-S 1.6 (with VASP's single points, to correct its pressure), 6 runs (99 to 102 atoms): 7,155 to 9,277 s each on 4 vCPUs (AMD EPYC).", "r²SCAN+rVV10 relaxation in VASP, 6 runs (99 to 102 atoms): 517 to 2,470 s each on 16 vCPUs (AMD EPYC).", "r²SCAN response to a field in VASP, 4 runs (99 to 102 atoms): 1,044 to 2,633 s each on 16 vCPUs (AMD EPYC, Intel Xeon).", "r²SCAN+rVV10 force constants in VASP, 4 runs (99 to 102 atoms): 600 to 1,123 s each on 16 vCPUs (Intel Xeon).", "r²SCAN+rVV10 elastic constants in VASP, 6 runs (99 to 102 atoms): 1,184 to 1,765 s each on 16 vCPUs (AMD EPYC, Intel Xeon).", "HSE06 levels in VASP, 4 runs (99 to 102 atoms): 249 to 367 s each on 16 vCPUs (AMD EPYC, Intel Xeon).", "r²SCAN optical spectrum in VASP, 4 runs (99 to 102 atoms): 760 to 1,084 s each on 16 vCPUs (AMD EPYC, Intel Xeon)."]}